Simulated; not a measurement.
{"property": "formation energy and charge levels of a defect in a 2D semiconductor or insulator", "host": "monolayer WS₂ (2H)", "formula": "WS2", "defect": "Fe on a site of W beside a vacancy on a site of S", "symbol": "Fe_W–v_S", "series": ["Atoms on a site of W, beside a vacancy on a site of S, in monolayer WS₂, with what is put in changing", "Monolayers with Fe on the site of a cation beside a vacancy on the site of an anion, with the host changing"], "method": "Plane-wave PAW DFT in our DFT code, on a free-standing monolayer that repeats only in its plane, with no symmetry and no vibrations. r²SCAN+rVV10 made 83 rough relaxations in a cell of 48 sites at one k-point, from different sites, remade bonds, random moves and net spins, and from the lowest neutral shapes among 120 relaxations in the learned potential PET-MAD and in another. r²SCAN+rVV10 relaxed the lowest few at each charge in the main cell of 108 sites at Γ, and HSE06, which has no dispersion here, relaxed the lowest few of those, and each charge's shape at the next. r²SCAN+rVV10 also tried HSE06's lowest. rev-vdW-DF2 relaxed only r²SCAN+rVV10's lowest, or failing that HSE06's. Each of these three functionals has its own lattice, which is held. Forces were brought under 0.025 eV/Å. The charges from −2 to +2 were tried. The screened hybrid is a single point on HSE06's structure. It is r²SCAN with a share of exact exchange that follows the sheet's calculated screening, from 7% at short range to 100% at long range. Spin–orbit coupling is only in the values that name it, which are single points with any moment along the normal. Each listed charge's lowest state in the main cell was tested by our DFT code's search for lower electronic states. A charged cell is corrected to a lone defect by our own form of the dielectric-slab correction (after Komsa and others, Phys. Rev. X 4, 031044), with r²SCAN+rVV10's static polarisabilities and the far atoms' potentials.", "lab_check_and_known_error": "This kind missed its lab check for levels, sites and ionisation energies, and passed it for the type of doping. The levels were measured by tunnelling in Mo and W dichalcogenides on substrates, while these sheets are free, and are themselves uncertain by 0.1 to 0.35 eV. With spin–orbit shifts added, HSE06's one-electron levels missed 21 measured depths by 0.30 eV on average (14% of the gap, against a mark of 10%), mostly by being shallower, and ordered 87% of clearly different pairs rightly. Its charge transition levels missed 12 by 0.29 eV (15%), the screened hybrid's by 0.27 (14%), and both ordered only 55% rightly. HSE06 had the measured type of doping in 24 of 26 cases, and the site, shape or spin in 10 of 14, some of them measured on thicker crystals, and two hosts' ionisation energies missed by 3% on average. Before doubtful measurements were set aside those were 25 of 29, 10 of 15 and, for three hosts, 6%. No formation energy was checked against a measurement. In r²SCAN+rVV10, and mostly in Mo and W dichalcogenides, a cell about twice as large moved formation energies and levels by 0.02 eV on average (under 1% of the mean energy or gap), though a shallow carrier's can move by 0.2. In that functional VASP repeated 49 formation energies to 0.02 eV on average (0.7% of their mean size), and 99 levels to under 0.01 eV (0.3% of the gap). In 59 cases from across this kind, a search with three times the starts found an HSE06 state that was over 0.1 eV lower (4% of a typical gap) at 10 of 195 charges, by up to 0.85 eV, though at none in a Mo or W dichalcogenide.", "definitions": "A defect counts as named while its guests stay near their sites and no other atom leaves its own by most of a bond. Other defects of the same atoms, such as swaps, weren't searched in full. Charge transition levels are thermodynamic, between the lowest shapes and spins found at each charge, and include the weakly screened energy of charging a sheet in vacuum. Of the band gaps, only the screened hybrid's and G₀W₀'s have that energy too, so a level just beyond another method's edge (a negative depth) can be inside a free sheet's gap. The screened hybrid's depths can be a few tenths of an eV too large, as its gap is mostly wider than G₀W₀'s and lacks spin–orbit coupling. A substrate or a dielectric would narrow the gap, and make donors and acceptors shallower. A carrier spreads over the cell if its mean weight on the outer half of the atoms is over 60% of that on all. A charge that is only such a carrier isn't counted, and a method that doesn't hold a charge has no value for its levels. A defect that is positive at mid-gap acts as a donor, and one that is negative as an acceptor, while a neutral one may still be a deep trap. There two charges are given where a level lies within 0.1 eV, and a neutral defect's spread carrier counts as given up. The screening length is 2π times the in-plane polarisability. One-electron levels are Kohn–Sham eigenvalues above that method's valence band, aligned by the far atoms with no charge correction. They're among the ten bands on either side of the last filled one, less those that spread over the cell. Without spin or spin–orbit coupling each holds two electrons. HSE06's solid reservoirs have r²SCAN+rVV10's cells, which are scaled to its own minimum unless they hold layers, chains or molecules. In a limit that is rich in one of the host's elements, the monolayer sets the other's, and no further compound is considered. A method in which the monolayer is unstable against its elements has no such limits. Heights count from the bent sheet, and nearest atoms are in Å from the defect's middle, with z along the normal. Moments are Hirshfeld's. A small v is a vacancy.", "notes": ["The functionals differ over magnetic metals, and HSE06 suits them least, so formation energies from metallic Fe are less sure, though the levels don't rest on that. In HSE06, r²SCAN+rVV10 and rev-vdW-DF2 that metal has 2.9, 2.6 and 2.1 μB, and a cohesion of 3.3, 4.9 and 5.0 eV an atom.", "Fe_W–v_S(+1) has opposed moments in HSE06, which favours them, so it may be a broken-symmetry stand-in for the true spin state. Its largest moment is 2.4 μB there, and 1.6 in r²SCAN+rVV10.", "Fe_W–v_S(+1) ended with other moments in rev-vdW-DF2 than it started with.", "Fe_W–v_S(0) is counted, in r²SCAN+rVV10 and the runs that start from it, with a net spin of 0 μB.", "Fe_W–v_S(0) has opposed moments in HSE06, which favours them, so it may be a broken-symmetry stand-in for the true spin state. Its largest moment is 3.2 μB there, and 0.0 in r²SCAN+rVV10.", "Fe_W–v_S(-1) is counted, in r²SCAN+rVV10 and the runs that start from it, with a net spin of 1 μB.", "In r²SCAN+rVV10 the level to the charge +2 lies well inside the valence band, and isn't listed.", "In HSE06 the charge +1 is stable over less than 0.15 eV, which is within the method's error."], "host_values": {"lattice_constants_Å": {"HSE06": [3.159], "r²SCAN+rVV10": [3.17], "rev-vdW-DF2": [3.173]}, "bonds_in_HSE06_Å": {"W–S": [2.4]}, "band_gap_eV": {"HSE06": 2.36, "screened hybrid": 2.93, "r²SCAN+rVV10": 1.97, "rev-vdW-DF2": 1.86, "r²SCAN+rVV10 with spin–orbit coupling": 1.71, "G₀W₀ from r²SCAN, on HSE06's structure": 2.7}, "valence_band_from_the_vacuum_eV": {"HSE06": -6.11, "screened hybrid": -6.43, "r²SCAN+rVV10": -5.95, "rev-vdW-DF2": -5.93, "r²SCAN+rVV10 with spin–orbit coupling": -5.72}, "static_screening_length_in_r²SCAN+rVV10_Å": 37.7, "formation_energy_eV_per_formula_unit": {"HSE06": -2.74, "r²SCAN+rVV10": -2.55, "rev-vdW-DF2": -2.49}}, "formation_energy_when_neutral_eV": {"caution": "Some of these results are doubtful; see the notes after them.", "from bcc Fe, bcc W and α-S": {"HSE06": 5.45, "r²SCAN+rVV10": 5.11, "rev-vdW-DF2": 4.41}, "on the two limits": "They are lower bounds, since a guest's own compounds with the host's elements may form first, which can raise them by several eV.", "W-rich, with Fe from bcc Fe": {"HSE06": 4.07, "r²SCAN+rVV10": 3.84, "rev-vdW-DF2": 3.16}, "S-rich, with Fe from bcc Fe": {"HSE06": 2.7, "r²SCAN+rVV10": 2.56, "rev-vdW-DF2": 1.92}, "notes_on_the_results": {"caution": ["At the charge 0, r²SCAN+rVV10 has another shape or spin than HSE06, and rev-vdW-DF2 starts from that."]}}, "energy_to_part_it_into_its_two_neutral_defects_eV": {"HSE06": 1.01, "r²SCAN+rVV10": 1.29, "rev-vdW-DF2": 1.57}, "charge_with_the_Fermi_level_at_mid_gap": {"HSE06": "0", "screened hybrid": "0", "r²SCAN+rVV10": "0", "rev-vdW-DF2": "0"}, "charges_stable_within_the_gap": {"HSE06": [1, 0, -1], "screened hybrid": [1, 0, -1, -2]}, "charge_transition_levels": [{"transition": "(+1/0)", "caution": "Some of these results are doubtful; see the notes after them.", "from_the_vacuum_eV": {"HSE06": -5.97, "screened hybrid": -5.76, "r²SCAN+rVV10": -5.81, "rev-vdW-DF2": -5.91, "r²SCAN+rVV10 with spin–orbit coupling": -5.8}, "above_the_valence_band_eV": {"HSE06": 0.14, "screened hybrid": 0.67, "r²SCAN+rVV10": 0.14, "rev-vdW-DF2": 0.02, "r²SCAN+rVV10 with spin–orbit coupling": -0.07}, "below_the_conduction_band_eV": {"HSE06": 2.22, "screened hybrid": 2.26, "r²SCAN+rVV10": 1.83, "rev-vdW-DF2": 1.84, "r²SCAN+rVV10 with spin–orbit coupling": 1.78}, "notes_on_the_results": {"caution": ["At the charge 0, r²SCAN+rVV10 has another shape or spin than HSE06, and rev-vdW-DF2 starts from that."]}}, {"transition": "(0/-1)", "from_the_vacuum_eV": {"HSE06": -4.74, "screened hybrid": -4.72, "r²SCAN+rVV10": -4.57, "rev-vdW-DF2": -4.45, "r²SCAN+rVV10 with spin–orbit coupling": -4.56}, "above_the_valence_band_eV": {"HSE06": 1.38, "screened hybrid": 1.71, "r²SCAN+rVV10": 1.38, "rev-vdW-DF2": 1.48, "r²SCAN+rVV10 with spin–orbit coupling": 1.16}, "below_the_conduction_band_eV": {"HSE06": 0.99, "screened hybrid": 1.22, "r²SCAN+rVV10": 0.59, "rev-vdW-DF2": 0.39, "r²SCAN+rVV10 with spin–orbit coupling": 0.55}, "notes_on_the_results": {"caution": ["At the charge 0, r²SCAN+rVV10 has another shape or spin than HSE06, and rev-vdW-DF2 starts from that. At the charge -1, r²SCAN+rVV10 has another shape or spin than HSE06, and rev-vdW-DF2 starts from that."]}}, {"transition": "(-1/-2)", "caution": "Some of these results are doubtful; see the notes after them.", "from_the_vacuum_eV": {"HSE06": -3.7, "screened hybrid": -3.69, "r²SCAN+rVV10": -3.51, "rev-vdW-DF2": -3.04, "r²SCAN+rVV10 with spin–orbit coupling": -3.51}, "above_the_valence_band_eV": {"HSE06": 2.41, "screened hybrid": 2.74, "r²SCAN+rVV10": 2.44, "rev-vdW-DF2": 2.89, "r²SCAN+rVV10 with spin–orbit coupling": 2.21}, "below_the_conduction_band_eV": {"HSE06": -0.05, "screened hybrid": 0.19, "r²SCAN+rVV10": -0.46, "rev-vdW-DF2": -1.02, "r²SCAN+rVV10 with spin–orbit coupling": -0.5}, "notes_on_the_results": {"caution": ["At the charge -1, r²SCAN+rVV10 has another shape or spin than HSE06, and rev-vdW-DF2 starts from that."]}}], "agreement_of_the_methods": "HSE06, r²SCAN+rVV10 and rev-vdW-DF2 agree on the sign of the formation energy from the elements, and span 1.04 eV, or 19% of the largest. HSE06, screened hybrid, r²SCAN+rVV10 and rev-vdW-DF2 agree on its charge at mid-gap. From the vacuum, the 4 functionals' (+1/0) levels span 0.21 eV, or 9% of HSE06's gap. From the vacuum, the 4 functionals' (0/-1) levels span 0.29 eV, or 12% of HSE06's gap. From the vacuum, the 4 functionals' (-1/-2) levels span 0.66 eV, or 28% of HSE06's gap.", "states": [{"charge": 1, "method": "HSE06", "net_spin_μB": 1, "structure": "One Fe lies 0.09 Å along the normal and 0.14 Å sideways from a site of W, with 5 S at 2.28 (×4) and 2.32 Å and 6 W at 3.05 (×2), 3.16 (×2) and 3.29 (×2) Å. A site of S is empty, and around it W–W is 3.02 Å, against 3.16 Å in the perfect sheet. The two sites are 2.40 Å apart.", "largest_moments_μB": ["Fe 2.42", "W -0.20", "W -0.20", "W -0.11", "W -0.11", "W -0.11", "W -0.10"], "Bader_charges_e": ["Fe +0.83"], "one_electron_levels_in_the_gap_eV": {"HSE06": ["0.08: up, filled, 65% on W, 34% on S", "0.98: up, empty, 57% on W, 37% on S, 5% on Fe", "1.14: up, empty, 50% on W, 40% on S, 9% on Fe", "1.28: up, empty, 66% on S, 28% on Fe, 6% on W", "1.63: up, empty, 58% on W, 35% on S, 6% on Fe", "2.24: up, empty, 76% on W, 23% on S", "1.61: down, empty, 42% on W, 30% on Fe, 28% on S", "1.72: down, empty, 49% on W, 27% on S, 24% on Fe", "1.90: down, empty, 47% on Fe, 31% on W, 22% on S"], "r²SCAN+rVV10 with spin–orbit coupling": ["0.49: empty", "0.54: empty", "0.76: empty", "0.85: empty", "1.01: empty", "1.04: empty", "1.21: empty", "1.50: empty", "1.55: empty", "1.60: empty", "1.68: empty"]}, "charge_correction_eV": 0.77, "nearest_atoms": ["Fe -0.85 0.49 -0.15", "S -0.69 2.14 1.42", "S -2.19 -0.47 1.42", "S -2.32 -0.47 -1.61", "S -0.75 2.24 -1.61", "S 0.76 -0.44 -1.54", "W 0.92 -2.28 -0.12", "W 2.43 0.34 -0.12", "S -0.66 -3.13 1.49", "S 2.38 2.13 1.48", "W -3.90 0.41 -0.04", "W -2.30 3.17 -0.04", "S 3.94 -0.52 1.51", "S 2.42 -3.16 1.51", "W 0.86 3.15 -0.07", "W -2.30 -2.31 -0.07"], "next_states_found": [{"higher_by_eV": {"HSE06": 0.05}, "net_spin_μB": 1, "structure": "One Fe lies 0.16 Å along the normal and 0.30 Å sideways from a site of W, with 5 S at 2.25 (×2), 2.27 (×2) and 2.31 Å and 6 W at 2.93 (×2), 3.19 (×2) and 3.48 (×2) Å. A site of S is empty, and around it W–W is 3.14 Å, against 3.16 Å in the perfect sheet. The two sites are 2.40 Å apart. Its moments are opposed (a broken-symmetry state), so this isn't a true gap between multiplets."}, {"higher_by_eV": {"HSE06": 0.23}, "net_spin_μB": 3, "structure": "One Fe lies 0.12 Å along the normal and 0.33 Å sideways from a site of W, with 5 S at 2.27 (×4) and 2.31 Å and 6 W at 2.92 (×2), 3.19 (×2) and 3.51 (×2) Å. A site of S is empty, and around it W–W is 3.23 Å, against 3.16 Å in the perfect sheet. The two sites are 2.40 Å apart."}]}, {"charge": 0, "method": "HSE06", "net_spin_μB": 2, "structure": "One Fe lies 0.09 Å along the normal from a site of W, with 5 S at 2.28, 2.39 (×2) and 2.41 (×2) Å and 6 W at 3.16 (×4) and 3.17 (×2) Å. A site of S is empty, and around it W–W is 3.00 Å, against 3.16 Å in the perfect sheet. The two sites are 2.40 Å apart.", "largest_moments_μB": ["Fe 3.24", "W -0.24", "W -0.24", "W -0.20", "W -0.20", "W -0.15", "W -0.15"], "Bader_charges_e": ["Fe +0.98"], "one_electron_levels_in_the_gap_eV": {"HSE06": ["0.09: up, filled, 80% on S, 14% on Fe, 6% on W", "0.20: up, filled, 66% on W, 32% on S", "1.21: up, empty, 58% on W, 38% on S", "1.30: up, empty, 52% on W, 41% on S, 7% on Fe", "1.84: up, empty, 59% on W, 35% on S, 6% on Fe", "0.05: down, filled, 59% on W, 37% on S, 5% on Fe", "2.01: down, empty, 56% on W, 27% on S, 17% on Fe", "2.15: down, empty, 47% on W, 27% on Fe, 26% on S"], "r²SCAN+rVV10 with spin–orbit coupling": ["0.17 (×2): filled", "0.95 (×2): empty", "1.31 (×2): empty", "1.44 (×2): empty"]}, "nearest_atoms": ["Fe 0.00 -0.91 -0.15", "S 0.00 0.84 -1.61", "S 1.56 -1.76 1.45", "S -1.56 -1.76 1.46", "S 1.63 -1.86 -1.65", "S -1.63 -1.86 -1.65", "W -1.50 1.85 -0.12", "W 1.50 1.86 -0.12", "S 3.04 0.92 1.48", "S -3.04 0.92 1.48", "S -1.52 3.59 1.51", "S 1.52 3.59 1.51", "W 1.61 -3.63 -0.05", "W -1.61 -3.63 -0.05", "W 3.17 -0.91 -0.06", "W -3.17 -0.91 -0.06"], "next_states_found": [{"higher_by_eV": {"HSE06": 0.25}, "net_spin_μB": 2, "structure": "One Fe lies 0.09 Å along the normal and 0.22 Å sideways from a site of W, with 5 S at 2.26 (×2), 2.29 (×2) and 2.32 Å and 6 W at 2.99 (×2), 3.18 (×2) and 3.33 (×2) Å. A site of S is empty, and around it W–W is 3.08 Å, against 3.16 Å in the perfect sheet. The two sites are 2.40 Å apart."}, {"higher_by_eV": {"HSE06": 0.3}, "net_spin_μB": 4, "structure": "One Fe lies 0.13 Å along the normal and 0.29 Å sideways from a site of W, with 5 S at 2.27 and 2.37 (×4) Å and 6 W at 2.95 (×2), 3.21 (×2) and 3.46 (×2) Å. A site of S is empty, and around it W–W is 3.23 Å, against 3.16 Å in the perfect sheet. The two sites are 2.40 Å apart."}]}, {"charge": -1, "method": "HSE06", "net_spin_μB": 3, "structure": "One Fe lies 0.08 Å along the normal and 0.06 Å sideways from a site of W, with 5 S at 2.28, 2.39 (×2) and 2.41 (×2) Å and 6 W at 3.12 (×2) and 3.17 (×4) Å. A site of S is empty, and around it W–W is 3.06 Å, against 3.16 Å in the perfect sheet. The two sites are 2.40 Å apart.", "largest_moments_μB": ["Fe 3.30", "W -0.23", "W -0.23", "S -0.12", "S 0.08", "S 0.08", "S 0.07"], "Bader_charges_e": ["Fe +1.02"], "one_electron_levels_in_the_gap_eV": {"HSE06": ["0.26 (×2): up, filled, 56% on S, 36% on W, 9% on Fe", "0.80: up, filled, 58% on W, 38% on S", "1.55: up, empty, 50% on W, 43% on S, 7% on Fe", "1.97: up, empty, 60% on W, 35% on S, 5% on Fe", "0.04: down, filled, 35% on S, 35% on W, 31% on Fe", "0.22: down, filled, 58% on W, 29% on S, 13% on Fe", "0.27: down, filled, 60% on W, 32% on S, 7% on Fe", "2.28: down, empty, 61% on W, 28% on S, 11% on Fe"], "r²SCAN+rVV10 with spin–orbit coupling": ["0.05: filled", "0.17: filled", "0.28: filled", "0.50: filled", "0.74: filled", "1.40: empty", "1.55 (×2): empty", "1.62: empty"]}, "charge_correction_eV": 0.8, "nearest_atoms": ["Fe 0.00 -0.94 -0.14", "S 0.00 0.83 -1.57", "S 1.58 -1.74 1.46", "S -1.58 -1.74 1.46", "S -1.64 -1.84 -1.65", "S 1.65 -1.84 -1.65", "W -1.53 1.84 -0.12", "W 1.53 1.84 -0.12", "S 1.53 3.60 1.50", "S -1.53 3.60 1.50", "S 3.07 0.95 1.49", "S -3.07 0.95 1.49", "W -1.63 -3.60 -0.04", "W 1.63 -3.60 -0.04", "W 3.18 -0.86 -0.07", "W -3.18 -0.86 -0.07"], "next_states_found": [{"higher_by_eV": {"HSE06": 0.25}, "net_spin_μB": 1, "structure": "One Fe lies 0.14 Å along the normal and 0.28 Å sideways from a site of W, with 5 S at 2.25 (×4) and 2.30 Å and 6 W at 2.94 (×2), 3.20 (×2) and 3.38 (×2) Å. A site of S is empty, and around it W–W is 3.06 Å, against 3.16 Å in the perfect sheet. The two sites are 2.40 Å apart. Its moments are opposed (a broken-symmetry state), so this isn't a true gap between multiplets."}, {"higher_by_eV": {"HSE06": 0.45}, "net_spin_μB": 5, "structure": "One Fe lies 0.12 Å along the normal and 0.26 Å sideways from a site of W, with 5 S at 2.33 and 2.37 (×4) Å and 6 W at 2.97 (×2), 3.20 (×2) and 3.45 (×2) Å. A site of S is empty, and around it W–W is 3.18 Å, against 3.16 Å in the perfect sheet. The two sites are 2.40 Å apart."}]}, {"charge": -2, "method": "HSE06", "net_spin_μB": 4, "structure": "One Fe lies 0.07 Å along the normal from a site of W, with 5 S at 2.31, 2.39 (×2) and 2.43 (×2) Å and 6 W at 3.11 (×2), 3.16 (×2) and 3.20 (×2) Å. A site of S is empty, and around it W–W is 3.02 Å, against 3.16 Å in the perfect sheet. The two sites are 2.40 Å apart.", "largest_moments_μB": ["Fe 3.44", "S 0.13", "S 0.13", "S 0.09", "S 0.09", "W -0.08", "W -0.08"], "Bader_charges_e": ["Fe +1.06"], "one_electron_levels_in_the_gap_eV": {"HSE06": ["0.31: up, filled, 66% on W, 31% on S", "0.46: up, filled, 81% on S, 14% on Fe, 5% on W", "1.01: up, filled, 52% on W, 42% on S, 6% on Fe", "1.05: up, filled, 57% on W, 39% on S", "2.03: up, empty, 58% on W, 36% on S, 6% on Fe", "0.19: down, filled, 44% on W, 33% on S, 23% on Fe", "0.25: down, filled, 63% on W, 30% on S, 8% on Fe", "0.37: down, filled, 52% on W, 30% on S, 18% on Fe", "0.54: down, filled, 50% on W, 33% on S, 17% on Fe"], "r²SCAN+rVV10 with spin–orbit coupling": ["0.05: filled", "0.16: filled", "0.22: filled", "0.39: filled", "0.64: filled", "0.84: filled", "0.93: filled", "1.48: empty"]}, "charge_correction_eV": 3.18, "nearest_atoms": ["Fe 0.00 -0.89 -0.14", "S -1.55 -1.77 1.45", "S 1.55 -1.77 1.45", "S 0.00 0.86 -1.64", "S 1.62 -1.88 -1.65", "S -1.62 -1.88 -1.65", "W -1.51 1.83 -0.15", "W 1.51 1.83 -0.15", "S -3.05 0.90 1.47", "S 3.04 0.90 1.47", "S 1.52 3.57 1.49", "S -1.52 3.57 1.49", "W 3.16 -0.92 -0.08", "W -3.16 -0.92 -0.08", "W 1.58 -3.67 -0.04", "W -1.58 -3.67 -0.04"]}], "lowest_neutral_shapes_of_the_search": [{"method": "r²SCAN+rVV10, roughly, in the small cell", "above_the_lowest_eV": 0.0, "net_spin_μB": 0, "structure": "One Fe lies 0.16 Å along the normal and 0.18 Å sideways from a site of W, with 5 S at 2.23 (×2), 2.25 (×2) and 2.27 Å and 6 W at 3.01 (×2), 3.16 (×2) and 3.31 (×2) Å. A site of S is empty, and around it W–W is 2.99 Å, against 3.17 Å in the perfect sheet. The two sites are 2.40 Å apart."}, {"method": "r²SCAN+rVV10, roughly, in the small cell", "above_the_lowest_eV": 1.53, "net_spin_μB": 2, "structure": "One S lies 1.35 Å from the sheet's middle plane, bridging two atoms, with 1 Fe at 2.22 Å and 2 W at 2.48 and 2.61 Å. One Fe lies 0.21 Å along the normal and 0.35 Å sideways from a site of W, with 5 S at 2.22 (×3), 2.25 and 2.30 Å and 6 W at 2.87, 2.95, 3.09, 3.26, 3.45 and 3.52 Å. A site of S is empty, and around it W–W is 3.27 Å, against 3.17 Å in the perfect sheet. A site of S is empty, and around it W–W is 3.21 Å, against 3.17 Å in the perfect sheet."}], "run_times": ["r²SCAN+rVV10 single point in our DFT code (48 atoms): 13 s on 4 vCPUs (AMD EPYC).", "r²SCAN+rVV10 rough relaxations of the search, up to eight in turn, in our DFT code, 21 runs (47 atoms): 52 to 1,843 s each on 4 vCPUs (AMD EPYC, Intel Xeon).", "relaxations with a learned potential, and not DFT (47 atoms): 11 s on one shared H100.", "relaxations with the learned potential PET-MAD, and not DFT (47 atoms): 114 s on 16 vCPUs (AMD EPYC).", "r²SCAN+rVV10 single point in our DFT code, 6 runs (107 to 108 atoms): 25 to 194 s each on 16 vCPUs (AMD EPYC, Intel Xeon).", "r²SCAN+rVV10 relaxation in our DFT code, 15 runs (107 atoms): 50 to 251 s each on 16 vCPUs (AMD EPYC, Intel Xeon, Intel Xeon 6975P-C, Intel Xeon Platinum 8488C).", "HSE06 single point in our DFT code (108 atoms): 15 s on one H200.", "HSE06 relaxation in our DFT code, 10 runs (107 atoms): 11 to 20 s each on one H200.", "HSE06 relaxation in our DFT code, 3 runs (107 atoms): 283 to 690 s each on 16 vCPUs (AMD EPYC, Intel Xeon).", "HSE06 search for a lower electronic state in our DFT code, 4 runs (107 atoms): 1,423 to 2,219 s each on 16 vCPUs (AMD EPYC 9755, Intel Xeon, Intel Xeon 6975P-C).", "r²SCAN+rVV10 search for a lower electronic state in our DFT code, 4 runs (107 atoms): 186 to 1,026 s each on 16 vCPUs (AMD EPYC, AMD EPYC 9755, Intel Xeon).", "screened hybrid single point in our DFT code (108 atoms): 26 s on one H100.", "screened hybrid single point with a search for a lower electronic state in our DFT code, 4 runs (107 atoms): 1,906 to 4,679 s each on 32 vCPUs (AMD EPYC, Intel Xeon).", "rev-vdW-DF2 single point in our DFT code (108 atoms): 19 s on 16 vCPUs (AMD EPYC).", "rev-vdW-DF2 relaxation with a search for a lower electronic state in our DFT code, 4 runs (107 atoms): 46 to 310 s each on 16 vCPUs (AMD EPYC, Intel Xeon).", "r²SCAN+rVV10 spin–orbit single point in our DFT code (108 atoms): 12 s on one H200.", "r²SCAN+rVV10 spin–orbit single point with a search for a lower electronic state in our DFT code, 4 runs (107 atoms): 446 to 1,163 s each on 32 vCPUs (AMD EPYC, Intel Xeon)."]}